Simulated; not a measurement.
{"material": "amorphous Zn₇₀Ga₁₅Si₁₅ oxide", "family": "amorphous oxide semiconductors", "design": {"base": "Zn", "second": "Ga", "second_percent": 15, "third": "Si", "third_percent": 15, "fourth": null, "fourth_percent": 0}, "nominal_atomic_percent": {"Ga": 6.74, "O": 55.06, "Si": 6.74, "Zn": 31.46}, "method": "One cell of this glass, which learned potentials quenched from the melt and DFT then relaxed. One cell's values scatter about the glass's. Springs kept the hot anions from pairing. So fast a quench leaves more disorder than a real glass has, and the composition may really crystallise or unmix. VASP then calculated the cells in r²SCAN+rVV10 at one k-point, without spin. A cell counts as relaxed if no force is over 0.15 eV/Å. A learned potential proposes how the ions follow a strain or a field, and directions in which it slides are pinned. That can leave one cell's modulus a fifth too high. The moduli are Voigt's averages, an upper bound. Neighbours are counted within 1.32 times the cation's usual distance to its three nearest anions, and their means are over the cations. The mean bond length averages each kind of bond's median. The formation energy is from the elements' crystals and molecules, whose runs had their own cutoff and k-meshes, with no correction. The electrons' responses are plain r²SCAN's. ε∞ is from our DFT code, by perturbation theory on a 3×3×3 mesh, with the cells as VASP had relaxed them. The ions' part of κ is VASP's, with Born charges from a finite field at one k-point. The spectrum is VASP's, of independent electrons on a 3×3×3 mesh, with the empty bands raised by HSE06's shift. Tauc's line is fitted where α is 30,000 to 200,000 per cm, and no gap is given where it ends well below the cells' lowest transitions. The index is at 633 nm, from our DFT code's ε∞, with that spectrum's dispersion.", "check_against_measurements": {"summary": "Against measurements on dense films and bulk glasses of oxides and oxynitrides, this method's mean error, and its root-mean-square error in a change, were: density 1% low and 5% (45 cases); Young's modulus 18% low and 21% (29 cases); index 1% high and 3% (34 cases); dielectric constant κ 3% low and 37% (76 cases); Tauc gap 13% low and 23% (31 cases, and 1 with no value). Over amorphous materials of all sorts, they were 1% high and 2% for 50 bond lengths, and 1% high and 13% for 53 coordination numbers. No formation energy or thermal conductivity was compared. Those cases had ε∞ from VASP's finite field at one k-point, so the index and κ with our DFT code's ε∞ haven't been compared with measurements.", "properties": {"density": {"bar": "met", "least_change_taken_as_resolved": "12%"}, "Young's modulus": {"bar": "missed, with an error in a change of 21% (23% among films), against a bar of 11% and 64% for predicting no change", "least_change_taken_as_resolved": "26%"}, "refractive index": {"bar": "missed, with an error in a change of 4.1% among films, against a bar of 3.5% and 19% for predicting no change", "least_change_taken_as_resolved": "7%"}, "dielectric constant κ": {"bar": "missed, with an error in a change of 37% (45% among films), against a bar of 15% and 90% for predicting no change", "least_change_taken_as_resolved": "57%"}, "mean bond length": {"bar": "missed, with an error in a change of 2.7% among films, against a bar of 2% and 22% for predicting no change", "least_change_taken_as_resolved": "4%"}, "mean coordination number": {"bar": "missed, with an error in a change of 13% (15% among films), against a bar of 10% and 69% for predicting no change", "least_change_taken_as_resolved": "17%"}}}, "atoms_in_the_cell": {"Ga": 6, "O": 54, "Si": 7, "Zn": 31}, "density_g_per_cm3": 4.891, "youngs_modulus_gpa": 92.031, "mean_coordination": 4.023, "mean_bond_length_angstrom": 1.901, "formation_energy_ev_per_atom": -1.951, "static_dielectric_constant": 10.77, "refractive_index": 1.9, "bulk_modulus_gpa": 96.954, "shear_modulus_gpa": 34.294, "electronic_dielectric_constant": 3.495, "hse06_gap_between_levels_at_gamma_ev": 3.235, "failures": [], "structure_from_the_learned_potential": {"cubic_cell_side_angstrom": 10.638, "positions_angstrom": {"Ga": [[7.831, 0.497, 4.002], [6.607, 8.76, 2.259], [7.346, 9.086, 6.393], [0.136, 0.62, 3.086], [4.152, 5.516, 3.919], [5.04, 0.624, 7.024]], "O": [[9.749, 1.438, 6.548], [8.993, 0.733, 2.573], [4.638, 3.095, 10.568], [2.855, 9.276, 6.594], [6.498, 1.604, 7.79], [2.421, 4.32, 8.31], [5.641, 9.704, 6.207], [6.408, 10.304, 3.189], [5.92, 5.037, 4.28], [6.769, 1.689, 0.576], [4.093, 7.383, 4.161], [1.218, 2.063, 9.704], [3.675, 0.976, 8.21], [7.055, 1.975, 4.734], [1.684, 2.062, 6.207], [2.309, 6.849, 8.141], [10.568, 8.898, 7.38], [4.178, 1.212, 5.377], [10.468, 3.968, 6.144], [7.119, 4.202, 9.714], [1.331, 0.501, 1.774], [3.457, 5.141, 2.303], [5.016, 2.306, 2.501], [7.936, 4.362, 6.812], [4.824, 8.406, 1.796], [4.935, 3.635, 6.992], [7.766, 7.505, 2.791], [2.246, 7.851, 2.271], [0.714, 10.196, 4.532], [8.467, 9.914, 5.178], [0.42, 5.196, 2.967], [8.737, 5.871, 0.367], [4.244, 0.604, 0.644], [3.461, 9.852, 3.594], [2.93, 4.762, 5.159], [7.11, 9.418, 0.548], [6.879, 6.848, 9.313], [9.645, 8.215, 10.141], [4.996, 6.606, 6.865], [7.791, 7.338, 6.127], [9.833, 2.942, 0.659], [0.517, 7.064, 5.343], [4.744, 8.98, 9.036], [6.234, 5.708, 1.045], [3.92, 5.861, 9.851], [8.02, 3.955, 2.532], [1.714, 9.781, 9.968], [10.342, 8.773, 2.238], [9.875, 5.805, 7.939], [9.44, 0.85, 9.734], [1.309, 5.761, 10.446], [9.705, 3.248, 8.63], [7.959, 9.693, 8.012], [0.031, 2.307, 4.086]], "Si": [[7.227, 5.689, 10.387], [5.182, 1.911, 0.912], [0.15, 2.382, 5.726], [3.634, 8.397, 2.928], [10.274, 2.31, 9.879], [2.418, 5.676, 9.242], [9.435, 4.338, 7.436]], "Zn": [[1.01, 5.259, 4.772], [7.787, 8.549, 9.508], [2.329, 0.903, 0.195], [6.707, 2.933, 6.322], [3.474, 2.939, 5.659], [9.968, 3.694, 2.598], [6.465, 3.229, 3.434], [5.092, 9.586, 0.105], [0.381, 8.216, 3.855], [5.6, 3.179, 8.837], [10.567, 9.616, 9.192], [1.744, 5.891, 1.765], [7.895, 3.314, 0.668], [8.237, 0.38, 0.804], [9.148, 7.601, 1.384], [10.206, 6.36, 9.775], [3.673, 5.213, 7.009], [2.369, 2.39, 8.162], [9.594, 7.279, 6.664], [8.315, 0.942, 8.033], [2.518, 10.632, 5.232], [7.201, 5.718, 2.784], [4.511, 4.881, 0.764], [6.643, 5.812, 6.137], [4.994, 7.132, 8.8], [1.233, 9.221, 1.159], [4.388, 8.234, 5.987], [1.533, 7.91, 6.812], [4.798, 0.641, 3.593], [10.145, 10.212, 6.078], [3.05, 9.723, 8.546]]}}, "structure_relaxed_by_dft": {"cubic_cell_side_angstrom": 10.597, "positions_angstrom": {"Ga": [[7.797, 0.485, 3.967], [6.554, 8.697, 2.241], [7.328, 9.052, 6.339], [0.125, 0.57, 3.048], [4.136, 5.478, 3.9], [5.009, 0.6, 7.024]], "O": [[9.698, 1.429, 6.527], [8.946, 0.787, 2.538], [4.593, 3.071, 10.521], [2.845, 9.237, 6.553], [6.469, 1.584, 7.789], [2.355, 4.373, 8.226], [5.627, 9.676, 6.143], [6.37, 10.256, 3.154], [5.906, 5.008, 4.275], [6.744, 1.672, 0.565], [4.061, 7.348, 4.13], [1.239, 2.091, 9.671], [3.636, 0.972, 8.199], [7.022, 1.946, 4.73], [1.675, 2.055, 6.201], [2.242, 6.958, 8.239], [10.541, 8.863, 7.36], [4.158, 1.2, 5.355], [10.422, 3.957, 6.117], [7.106, 4.179, 9.691], [1.344, 0.529, 1.751], [3.418, 5.076, 2.294], [4.99, 2.308, 2.492], [7.9, 4.341, 6.79], [4.772, 8.344, 1.751], [4.912, 3.602, 6.975], [7.752, 7.487, 2.811], [2.185, 7.807, 2.274], [0.726, 10.149, 4.517], [8.466, 9.846, 5.114], [0.366, 5.178, 2.973], [8.715, 5.865, 0.388], [4.237, 0.579, 0.657], [3.426, 9.815, 3.553], [2.908, 4.734, 5.139], [7.092, 9.353, 0.536], [6.862, 6.816, 9.269], [9.637, 8.205, 10.12], [4.954, 6.578, 6.828], [7.755, 7.294, 6.108], [9.814, 2.944, 0.67], [0.517, 7.033, 5.316], [4.762, 8.984, 8.941], [6.212, 5.695, 1.06], [3.916, 5.827, 9.794], [8.0, 3.924, 2.551], [1.711, 9.766, 9.928], [10.283, 8.843, 2.249], [9.848, 5.793, 7.917], [9.431, 0.846, 9.704], [1.297, 5.695, 10.436], [9.664, 3.231, 8.599], [7.948, 9.659, 7.962], [0.042, 2.28, 4.071]], "Si": [[7.209, 5.67, 10.358], [5.16, 1.897, 0.91], [0.146, 2.371, 5.707], [3.594, 8.356, 2.896], [10.252, 2.312, 9.851], [2.392, 5.692, 9.218], [9.399, 4.328, 7.415]], "Zn": [[0.981, 5.218, 4.77], [7.781, 8.509, 9.45], [2.354, 0.927, 0.183], [6.682, 2.904, 6.309], [3.447, 2.919, 5.615], [9.948, 3.615, 2.607], [6.437, 3.209, 3.436], [5.089, 9.549, 0.072], [0.428, 8.189, 3.821], [5.595, 3.154, 8.818], [10.527, 9.618, 9.15], [1.704, 5.822, 1.773], [7.873, 3.287, 0.694], [8.215, 0.354, 0.786], [9.112, 7.629, 1.388], [10.182, 6.353, 9.748], [3.676, 5.171, 6.981], [2.383, 2.426, 8.138], [9.558, 7.261, 6.646], [8.294, 0.952, 8.003], [2.504, 0.008, 5.214], [7.236, 5.69, 2.794], [4.493, 4.858, 0.763], [6.611, 5.773, 6.125], [4.98, 7.121, 8.755], [1.225, 9.198, 1.132], [4.375, 8.207, 5.935], [1.537, 7.856, 6.765], [4.77, 0.634, 3.572], [10.12, 10.162, 6.055], [3.008, 9.648, 8.503]]}}, "run_times": ["r²SCAN response to a field in our DFT code, 4 runs (98 to 102 atoms): 24 to 27 s each on one H100."]}